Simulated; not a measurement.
{"formula": "MnSnTeO6", "space_group": "P321", "property": "relaxed structure and formation energy", "method": {"name": "r²SCAN+U (U = 1.7 eV on Mn)", "program": "our DFT code", "known_error": "On oxides and halides with a U in our tests, it missed measured formation enthalpies by 0.03 eV per atom and volumes by 1% on average. Its competing phases and elements may have used one too. Put on one zero, their energies agreed within 0.13 meV per atom in nine of ten, but about one magnetic run in fifty ended in another state."}, "notes": ["A learned potential took the relaxation's first steps, and DFT finished it. No distortion of lower symmetry was looked for, except any that an order of spins or orbitals brings, so the crystal may be unstable against one.", "The values with spin–orbit coupling rest on a further run, with no atom moved and the spins started along c. All the others leave it out. In our tests on six compounds, our DFT code and VASP differed by 0.01 eV per atom on average in the coupling's effect on the formation energy.", "The hull is built from a list of measured and predicted phases of these elements, in the same method. Most of those were relaxed by a learned potential and then loosely by DFT, which in a few left the potential's cell as it was.", "The energies of the metals with a U, and of O₂, F₂ and Cl₂, each have a shift that is fitted to measured formation enthalpies.", "A label such as Te1 counts that element's sites, in the structure's order.", "Our list of phases has no other structure of this formula, so none was compared.", "In our tests on oxides of divalent Mn or Ni, the gap in r²SCAN with a U was mostly too narrow, by up to 1.8 eV.", "r²SCAN+U can choose the wrong magnetic order, or give one to a crystal that really has none."], "caution": "Some of these results are doubtful; see the notes after them.", "structure": {"cell": {"a": 8.827, "c": 4.809}, "sites": [["Mn", "3e", 0.3722, 0, 0], ["Sn", "3f", 0.7006, 0, 0.5], ["Te", "1a", 0, 0, 0], ["Te", "2d", "1/3", "2/3", 0.4913], ["O", "6g", 0.0951, 0.2073, 0.2249], ["O", "6g", 0.1254, 0.5908, 0.2712], ["O", "6g", 0.2243, 0.4548, 0.7144]], "relaxed_in": "r²SCAN+U (U = 1.7 eV on Mn)", "before_relaxation": {"source": "a calculated one from the Open Quantum Materials Database", "space_group": "P321", "cell": {"a": 8.839, "c": 4.784}, "sites": [["Mn", "3e", 0.3714, 0, 0], ["Sn", "3f", 0.7011, 0, 0.5], ["Te", "1a", 0, 0, 0], ["Te", "2d", "1/3", "2/3", 0.4892], ["O", "6g", 0.0918, 0.2084, 0.2267], ["O", "6g", 0.1251, 0.5921, 0.2649], ["O", "6g", 0.2227, 0.4543, 0.7173]]}}, "values": {"formation_energy_eV_per_atom": -1.693, "energy_above_hull_meV_per_atom": 0, "band_gap_eV": 1.15, "gap_is_direct": true, "least_direct_gap_eV": 1.15, "density_g_per_cm3": 6.1, "volume_Å3_per_atom": 12.02, "magnetic_order": "ferrimagnetic", "kind_of_order_is_decided_in_this_method": false, "net_moment_μB_per_formula_unit": 1.67, "formation_energy_with_spin_orbit_eV_per_atom": -1.682, "band_gap_with_spin_orbit_eV": 1.16, "dimensions_of_bonding": 3, "is_polar": false, "nearest_neighbours_Å": {"Te–O": 1.92, "Sn–O": 2.05, "Mn–O": 2.12}, "neighbours": {"Mn": "6 O (2 at 2.12, 2 at 2.21 and 2 at 2.28 Å) [MnO₆ octahedron, angles 70 to 99°]", "Sn": "6 O (2 at 2.05, 2 at 2.07 and 2 at 2.11 Å) [SnO₆ octahedron, angles 75 to 101°]", "Te1 and Te2": "6 O at 1.92 to 1.94 Å [TeO₆ octahedron, angles 83 to 93°]", "O1, O2 and O3": "1 Te at 1.92 to 1.94 Å, 1 Sn at 2.05 to 2.11 Å and 1 Mn at 2.12 to 2.28 Å"}, "shortest_distances_of_other_pairs_Å": {"Mn–Sn": 3.77}, "lowest_mixture_of_other_formulas": [{"formula": "Mn2TeO6", "space_group": "P312", "share_of_atoms": 0.5, "formation_energy_eV_per_atom": -1.665, "structure_is_from": "our own calculations"}, {"formula": "SnO2", "space_group": "P4_2/mnm", "share_of_atoms": 0.278, "formation_energy_eV_per_atom": -1.968, "structure_is_from": "the Materials Project"}, {"formula": "SnTe3O8", "space_group": "Ia-3", "share_of_atoms": 0.222, "formation_energy_eV_per_atom": -1.375, "structure_is_from": "the Materials Project"}], "energy_above_that_mixture_meV_per_atom": -8}, "measured": ["Measured: saturation moment per atom 0.5444 μB (chiral trigonal, MnSb2O6 type, powder, 2.5 K, pulsed-field magnetisation)."], "notes_on_the_results": {"notes": ["Through its 6 O, Mn shares an edge with 1 Te, and corners with 6 Sn and 4 Te. Through its 6 O, Sn shares edges with 2 Te, and corners with 6 Mn and 2 Te. Through its 6 O, Te1 shares edges with 3 Mn, and corners with 6 Sn. Through its 6 O, Te2 shares edges with 3 Sn, and corners with 6 Mn.", "The formation energy is relative to Mn's fitted energy, grey Sn, trigonal Te and O₂'s fitted energy.", "The relaxed crystal is itself among the listed phases, one from OQMD.", "The magnetic order is undecided, since the lowest states are too close to rank with confidence.", "The gap depends on the order: in r²SCAN+U and on the same k-points, another state, with opposed spins and no net moment, has a gap that is 0.23 eV wider.", "Occupations of the d shells' natural orbitals, out of 1 for each spin, with U = 1.7 eV on Mn: Mn, majority 1.00 × 3, 0.99 × 2 and minority 0.08 × 2, 0.03, 0.02 × 2.", "The band gap is direct, at Γ. Both edges of the gap belong to the majority spin."]}, "run_times": {"relaxation_and_ground_state": ["The learned potential PET-OMat, first guess at the structure, which DFT may not use (27 atoms): 9 s on 4 vCPUs (AMD EPYC).", "Our DFT code, r²SCAN+U single point, 2 runs (27 atoms, spin-polarised): 27 s (36 k-points) and 68 s (144 k-points) on 4 vCPUs (Intel Xeon 6975P-C).", "Our DFT code, r²SCAN+U single point, 11 runs (spin-polarised): from 13 s (27 atoms, 72 k-points, light settings) to 45 s (54 atoms, 36 k-points, light settings) on 16 vCPUs (AMD EPYC), summing to 5.2 min.", "Our DFT code, r²SCAN+U relaxation (27 atoms, 72 k-points, spin-polarised, 6 steps): 85 s on 4 vCPUs (Intel Xeon 6975P-C).", "Our DFT code, r²SCAN+U single point with band energies, 2 runs (27 atoms, 144 k-points, spin-polarised): 5 s (bands at 13 k-points) and 6 s (bands at 111 k-points) on one H100 GPU.", "Our DFT code, r²SCAN+U single point with band energies (27 atoms, 36 k-points, bands at 10 k-points, spin-polarised): 30 s on 16 vCPUs (Intel Xeon).", "Our DFT code, r²SCAN+U+SOC single point with band energies (27 atoms, 36 k-points, bands at 10 k-points): 23 s on one H100 GPU.", "Together these used 1.7 vCPU-hours and 34 s of an H100."]}}